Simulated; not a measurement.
{"formula": "Na3PS4", "space_group": "P-42_1c", "property": "the electronic and static permittivities, Born charges and optical vibrations at Γ", "method": {"name": "the dielectric response, starting from the crystal as relaxed in r²SCAN+D4", "program": "our DFT code", "run_in": "r²SCAN+D4", "as_run": ["Our DFT code calculated the response to a field by perturbation theory in r²SCAN, and the vibrations at Γ from displacements in r²SCAN+D4, for the relaxed crystal."], "by_quantity": ["birefringence: r²SCAN, of the electrons alone, at long wavelengths; in size", "electronic permittivity: r²SCAN", "refractive index: r²SCAN, of the electrons alone, at long wavelengths"], "in_general": "Perturbation theory gives the electronic permittivity and, except in most magnets, the Born charges. Where it can't take the ground state's functional, another stands in. Harmonic vibrations give the ions' part. Against measurements, r²SCAN's electronic permittivity was typically 5% off (HSE06's 2%), at worst 31% high or 66% low, and the top frequency 3%. Across 120 crystals, r²SCAN's static permittivity was typically 4% off below 20, and 21% above. Our DFT code gives the electrons' response and force constants. A repeat uses VASP. Our own scripts take slopes where runs give only forces or Berry phases, impose symmetry and sum rules, find the modes, and apply Gonze and Lee's formulas."}, "notes": ["Our DFT code calculated the response to a field by perturbation theory in r²SCAN, and the vibrations at Γ from displacements in r²SCAN+D4, for the relaxed crystal."], "structure": {"cell": {"a": 6.883, "c": 7.064}, "sites": [["Na", "2a", 0, 0, 0], ["Na", "4d", 0, 0.5, 0.0809], ["P", "2b", 0, 0, 0.5], ["S", "8e", 0.1522, 0.1922, 0.3338]], "relaxed_in": "r²SCAN+D4", "starting_structure": "a measured one from the Crystallography Open Database"}, "values": {"electronic_permittivity": "3.91 (in r²SCAN)", "static_permittivity": 9.2, "refractive_index": "1.978 (in r²SCAN)", "birefringence": "0.012 (in r²SCAN)", "lowest_optical_vibration_at_Γ_in_cm⁻¹": 30, "highest_vibration_at_Γ_without_the_longitudinal_shift_in_cm⁻¹": 562, "highest_vibration_at_Γ_with_the_longitudinal_shift_in_cm⁻¹": 564}, "notes_on_the_results": {"notes": ["Electronic permittivity ε∞, with the ions held: 3.93 in the plane of a and b and 3.88 along c, with a mean of 3.91. Well below the gap and above the vibrations, the mean gives a refractive index of 1.978, and the birefringence is 0.012, with the lower index for a field along c.", "Born charges in e, as means over directions: Na1 +1.22 (principal values +1.12, +1.12 and +1.43), Na2 +1.15 (principal values +1.04, +1.06 and +1.36), P +2.78, S −1.58 (principal values −2.26, −1.25 and −1.22).", "Static permittivity, with the ions free and the cell held: 9.53 in the plane of a and b and 8.43 along c, with a mean of 9.16. Of the 5.25 that the ions add to the mean, 1.61 comes from the vibration at 82 cm⁻¹ (kinetic energy 72% Na and 23% S), 0.77 from that at 100 cm⁻¹ (84% Na and 12% S) and 0.68 from that at 101 cm⁻¹ (56% S, 34% Na and 11% P). The polar vibrations' mean frequency, weighted by what each adds and taken over inverse squares, is 109 cm⁻¹. That leaves out those under 82 cm⁻¹, which together add only 0.09.", "Optical vibrations at Γ, without the longitudinal shift, run from 30 to 562 cm⁻¹, and number 45. The lowest one's kinetic energy is 66% Na and 33% S, and the highest one's 65% P and 33% S. With the field that a long polar wave brings, the highest frequency in any direction is 564 cm⁻¹."]}, "run_times": {"this_calculation": ["Our DFT code, r²SCAN+D4 finite-difference Γ-point phonons with their ground state (16 atoms, 48 k-points): 68 s on 16 vCPUs (Intel Xeon).", "Our DFT code, r²SCAN DFPT permittivity and Born charges with their ground state (16 atoms, 48 k-points, further k-points of its own for the field's response): 15 s on 16 vCPUs (Intel Xeon).", "Together these used 22 vCPU-minutes."]}}